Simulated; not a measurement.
{"formula": "CeNdN2", "space_group": "R-3m", "property": "plasma frequency and Fermi velocity", "method": {"name": "r²SCAN", "program": "Our DFT code and BoltzTraP2 26.3.1", "known_error": "In our tests on 28 metals, its plasma frequencies missed the measured ones by 13% in the median and were mostly too high, most of all in the magnets Fe and FeSn, at 1.7 and 2.6 times the measured."}, "notes": ["BoltzTraP2 interpolated the bands from 170 irreducible k-points. The sums over the Fermi surface are at 300 K, without spin–orbit coupling. The plasma frequency is Drude's, unscreened. All electrons are taken to have one mean free path λ, which isn't calculated. Correlations that make electrons heavier are left out.", "These are the figures of the magnetic order that is given, and can change much with that order.", "Where Ce's 4f states lie at the Fermi level, their correlation can make the real velocity and plasma frequency far lower.", "The remaining notes are on the crystal's structure and ground state.", "Nd is calculated as trivalent, with its 4f electrons held in the core, so their moment and levels are left out. Its PAW file is pslibrary's, regenerated with an added f projector that was set by agreement with VASP.", "r²SCAN leaves the 4f electron of trivalent Ce at the Fermi level, which can make an insulator a metal. A partly filled 4f shell has several states in r²SCAN, and a calculation can end in one that is up to 0.1 eV per atom above the lowest.", "r²SCAN can give a metal moments that are too large, or that the real one lacks, and can choose the wrong order."], "caution": "The crystal's structure or ground state is in some doubt; see the notes after the results.", "structure": {"cell": {"a": 3.609, "c": 17.702}, "sites": [["Ce", "3a", 0, 0, 0], ["Nd", "3b", 0, 0, 0.5], ["N", "6c", 0, 0, 0.2539]], "relaxed_in": "r²SCAN", "starting_structure": "a calculated one from the Materials Project"}, "values": {"plasma_frequency_eV": 2.38, "rms_fermi_velocity_1e5_m_per_s": 2.6, "resistivity_times_mean_free_path_1e-16_ohm_m2": 26.5, "lowest_plasma_frequency_eV": 1.89, "highest_plasma_frequency_eV": 2.59, "resistivity_times_mean_free_path_along_best_axis_1e-16_ohm_m2": 22.7, "resistivity_times_mean_free_path_along_worst_axis_1e-16_ohm_m2": 39.7}, "ground_state": {"method": "r²SCAN", "program": "our DFT code", "energy_above_hull_meV_per_atom": 0, "magnetic_order_without_the_4f_moments_of_Nd": "antiferromagnetic", "kind_of_order_is_decided_in_this_method": false}, "notes_on_the_results": {"notes": ["The plasma frequency is 2.59 eV in the ab plane and 1.89 along c, with a root mean square of 2.38. On their own k-mesh, these sums have 0.53 states per eV and atom at the Fermi level.", "The resistivity times λ is 22.7 × 10⁻¹⁶ Ω m² in the ab plane and 39.7 along c, with a harmonic mean of 26.5.", "The remaining notes are on the crystal's structure and ground state.", "The magnetic order is undecided, since the lowest states are too close to rank with confidence."]}, "run_times": {"this_property": ["Our DFT code, r²SCAN single point with band energies, 3 runs (8 atoms, 2,400 k-points, spin-polarised): from 42 s (bands at 320 k-points) to 75 s (bands at 72 k-points) on 16 vCPUs (Intel Xeon), summing to 2.8 min.", "BoltzTraP2, band interpolation and Boltzmann transport, 2 runs (8 atoms, 6 bands): 4 s (72 irreducible k-points) and 4 s (170 irreducible k-points) on 4 vCPUs (Intel Xeon).", "Together these used 45 vCPU-minutes."]}}